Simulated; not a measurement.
{"formula": "Mg2RhSi3", "space_group": "P6_3/mmc", "property": "relaxed structure and formation energy", "method": {"name": "r²SCAN", "program": "dft", "known_error": "On alloys and other crystals with few anions or none in our tests, it missed measured formation enthalpies by 0.05 eV per atom and volumes by 1.5% on average. Its competing phases and elements may have used any of our builds. Put on one zero, their energies agreed within 0.13 meV per atom in nine of ten, but about one magnetic run in fifty ended in another state."}, "notes": ["A learned potential took the relaxation's first steps, and DFT finished it. No distortion of lower symmetry was looked for, except any that an order of spins or orbitals brings, so the crystal may be unstable against one.", "The hull is built from a list of measured and predicted phases of these elements, in the same method. Most of those were relaxed by a learned potential and then loosely by DFT, which in a few left the potential's cell as it was.", "In our tests the cohesive energies of 22 transition metals missed by 0.4 eV per atom on average, and a compound carries its elements' errors in proportion.", "The states at the Fermi level are averaged over about 0.1 eV.", "A label such as Mg1 counts that element's sites, in the structure's order.", "The formation energy is relative to hcp Mg, fcc Rh and diamond Si.", "Our list of phases has no other structure of this formula, so none was compared."], "structure": {"cell": {"a": 8.211, "c": 6.586}, "sites": [["Mg", "2b", 0, 0, 0.25], ["Mg", "6h", 0.474, 0.948, 0.25], ["Rh", "4f", "1/3", "2/3", 0.5326], ["Si", "12k", 0.1677, 0.3354, 0.5527]], "relaxed_in": "r²SCAN", "before_relaxation": {"source": "a calculated one from the Open Quantum Materials Database", "space_group": "P6_3/mmc", "cell": {"a": 8.271, "c": 6.591}, "sites": [["Mg", "2b", 0, 0, 0.25], ["Mg", "6h", 0.4755, 0.951, 0.25], ["Rh", "4f", "1/3", "2/3", 0.5304], ["Si", "12k", 0.1672, 0.3344, 0.5518]]}}, "values": {"formation_energy_eV_per_atom": -0.3, "energy_above_hull_meV_per_atom": 124, "cohesive_energy_eV_per_atom": 4.11, "band_gap_eV": 0.0, "states_at_fermi_level_per_eV_per_atom": 0.22, "unenhanced_sommerfeld_coefficient_mJ_per_K2_per_mol_of_atoms": 0.51, "density_g_per_cm3": 4.07, "volume_Å3_per_atom": 16.02, "magnetic_order": "none", "dimensions_of_bonding": 3, "is_polar": false, "nearest_neighbours_Å": {"Rh–Si": 2.36, "Mg–Si": 2.72, "Mg–Rh": 2.73}, "neighbours": {"Mg1": "12 Si (6 at 2.72 and 6 at 3.11 Å) and 2 Mg at 3.29 Å", "Mg2": "4 Rh (2 at 2.73 and 2 at 3.09 Å), 8 Si (4 at 2.88 and 4 at 2.97 Å) and 4 Mg (2 at 3.37 and 2 at 3.47 Å)", "Rh": "3 Si at 2.36 Å, 6 Mg (3 at 2.73 and 3 at 3.09 Å) and 1 Rh at 2.86 Å", "Si": "1 Rh at 2.36 Å, 3 Si (2 at 2.48 and 1 at 2.60 Å) and 6 Mg at 2.72 to 3.11 Å"}, "lowest_mixture_of_other_formulas": [{"formula": "MgRhSi", "space_group": "Pnma", "share_of_atoms": 0.5, "formation_energy_eV_per_atom": -0.745, "structure_is_from": "OQMD"}, {"formula": "Mg2Si", "space_group": "Fm-3m", "share_of_atoms": 0.25, "formation_energy_eV_per_atom": -0.204, "structure_is_from": "the Materials Project"}, {"formula": "Si", "share_of_atoms": 0.25}], "energy_above_that_mixture_meV_per_atom": 124}, "notes_on_the_results": {"notes": ["No lower state came from starting with parallel or opposed spins."]}, "run_times": {"relaxation_and_ground_state": ["The learned potential PET-MAD, first guess at the structure, which DFT may not use (24 atoms): 10 s on 4 vCPUs (AMD EPYC).", "r²SCAN single point, 2 runs (24 atoms): 17 s (150 k-points, light settings) and 35 s (36 k-points, spin-polarised) on 4 vCPUs (Intel Xeon).", "r²SCAN single point, 9 runs: from 10 s (24 atoms, 288 k-points) to 46 s (48 atoms, 108 k-points, spin-polarised, light settings) on 16 vCPUs, summing to 3.0 min.", "r²SCAN relaxation (24 atoms, 150 k-points, 7 steps): 13 s on 16 vCPUs (Intel Xeon).", "r²SCAN single point with band energies (24 atoms, 150 k-points, bands at 68 k-points): 18 s on 16 vCPUs (Intel Xeon).", "Together these used 60 vCPU-minutes."]}}